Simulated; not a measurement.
{"formula": "MgV2Cl6", "space_group": "C2/m", "property": "refractive index and optical absorption", "method": {"name": "r²SCAN+U+rVV10 by independent particles, moved to HSE06's gap, without excitons, local fields, phonons or spin–orbit coupling", "program": "dft", "known_error": "We have no test on magnets, and in our tests on 54 other crystals with direct gaps over 1.2 eV, it missed the refractive index measured below the gap by 3% on average."}, "notes": ["In a magnet one shift for all transitions is crude, and those within an ion's own shell, which colour many such crystals, are missing. Its magnetic order, with its orbitals, has less symmetry than the given structure, and so adds to any difference between polarisations. Domains, or warmth, would average that part out. Local fields would lower the index and the absorption most for light polarised perpendicular to its layers. In our tests on four layered semiconductors, that index less the one within the layers was 0.2 to 0.6 too high, so a large birefringence may be half the real one, and a small one many times too small or of the wrong sign.", "The onsets share the error of HSE06's gap. In our tests on 44 magnetic insulators of 3d metals, HSE06 missed the measured gap, mostly an edge of absorption, by 0.7 eV on average, and was usually too wide.", "The remaining notes are on the crystal's structure and ground state.", "In our tests on five chlorides and bromides, the gap in r²SCAN with a U was up to 1.5 eV too narrow.", "r²SCAN+U+rVV10 can choose the wrong magnetic order, or give one to a crystal that really has none."], "caution": "The crystal's structure or ground state is in some doubt; see the notes after the results.", "structure": {"cell": {"a": 13.212, "b": 3.586, "c": 8.519, "beta": 104.42}, "sites": [["Mg", "2a", 0, 0, 0], ["V", "4i", 0.3331, 0, 0.666], ["Cl", "4i", 0.0319, 0, 0.3017], ["Cl", "4i", 0.3019, 0, 0.3652], ["Cl", "4i", 0.3654, 0, 0.9676]], "relaxed_in": "r²SCAN+U+rVV10 (U = 1 eV on V)", "starting_structure": "a calculated one from the Alexandria database"}, "values": {"refractive_index_at_long_wavelengths": 1.81, "electronic_permittivity": 3.27, "refractive_index_at_589_nm": 1.84, "refractive_index_at_589_nm_by_polarisation": {"at 30° from a": 1.79, "at 45° from c": 1.85, "nearly perpendicular to the ac plane": 1.86}, "birefringence_at_long_wavelengths": 0.059, "birefringence_at_589_nm": 0.066, "abbe_number": 43, "onset_of_direct_absorption_at_1_per_μm_eV": 4.5, "onset_above_band_gap_eV": 0.14, "onset_of_direct_absorption_at_10_per_μm_eV": 5.62, "direct_absorption_at_589_nm_per_μm": 0, "efficiency_of_an_ideal_solar_cell_0.5_μm_thick_by_direct_absorption_percent": 0.0}, "ground_state": {"method": "r²SCAN+U+rVV10", "program": "dft", "energy_above_hull_meV_per_atom": 0, "magnetic_order": "antiferromagnetic"}, "notes_on_the_results": {"notes": ["Every transition is moved up by 1.09 eV, which makes the least direct gap 4.36 eV, as in HSE06. That is also its band gap.", "The transition across r²SCAN+U+rVV10's least direct gap is forbidden or nearly so: its Kane energy 2|p|²/m is under 0.01 eV. The first transition at that point whose mean Kane energy is 1 eV or more lies 2.76 eV higher.", "Some polarisation reaches 1 per μm at 4.45 eV, and at 4.66 eV all of them do, a spread of 0.21 eV. The first polarisation lies at 44° from b and the last at 40° from b, 53° apart.", "Up to 11 eV, the mean ε₂, smoothed by 0.1 eV, has peaks of 0.19 at 4.8 eV, 0.97 at 5.8 eV and 4.4 at 8.5 eV.", "The remaining notes are on the crystal's structure and ground state.", "In its magnetic order, a distortion strains the crystal by up to 0.4% and shifts atoms by up to 0.02 Å, which is averaged out in the structure that is given."]}, "run_times": {"this_property": ["HSE06 single point with band energies (18 atoms, 18 k-points, bands at 8 k-points, spin-polarised): 48 s on 16 vCPUs (AMD EPYC).", "r²SCAN+U+rVV10 single point with independent-particle optics (18 atoms, 120 k-points, 60-point k-mesh for the optics, 172 bands, k·p interpolation between the k-points, spin-polarised): 78 s on 16 vCPUs (AMD EPYC).", "r²SCAN+U+rVV10 single point with independent-particle optics (18 atoms, 120 k-points, 1 k-point for the optics, 54 empty bands, spin-polarised): 61 s on 16 vCPUs (AMD EPYC).", "Together these used 50 vCPU-minutes."]}}